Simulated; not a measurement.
{"formula": "UNpBr6", "space_group": "C2/m", "property": "Mössbauer parameters", "of": {"nucleus": "237Np"}, "method": {"name": "r²SCAN+rVV10", "program": "dft", "known_error": "In our tests its isomer shifts missed 6 measured ones by 6 mm/s on average, of a range of 92."}, "notes": ["The parameters are for atoms at rest. They are calculated with harder PAW data than usual. Velocities are for the γ ray of 59.54 keV. The coupling is eQVzz, for the ground level's tabulated quadrupole moment Q of +3886 mb (Stone, IAEA, INDC(NDS)-0833, 2021).", "The isomer shift is against NpAl₂, from the density at the nucleus by a straight line that is fitted to the measured shifts of 6 sites. So few sites, of which only one is in a metal, make the known error itself unsure. The one of Np(VI) was missed by 16 mm/s when it was left out of the fit. We haven't compared this nucleus's calculated couplings with measured ones.", "Spin–orbit coupling is left out, which can move the gradients at and beside U and Np. In our tests it moved some heavy elements' by next to nothing, and Bi's in Bi₂Se₃ by over half.", "The gradients are those of the magnetic state, whose order, uneven filling of the orbitals or slight distortion can give a site a gradient or an asymmetry that the structure's symmetry forbids.", "The remaining notes are on the crystal's structure and ground state.", "A partly filled 5f shell has several states in r²SCAN, and a calculation can end in one that is up to 0.1 eV per atom above the lowest, with another gap and another ranking of the magnetic orders.", "The ground state's moments on uranium and neptunium are the spins alone, without the orbital moments that spin–orbit coupling brings. The real moments on uranium and neptunium, and their order, may be quite different, or they may vanish.", "r²SCAN puts the filled 5f levels of uranium and neptunium too high and the empty ones too low, so the real gap may be much wider than r²SCAN's, as it was by 1.5 to 2 eV in our tests of three dioxides.", "r²SCAN+rVV10 can choose the wrong magnetic order, or give one to a crystal that really has none."], "caution": "The crystal's structure or ground state is in some doubt; see the notes after the results.", "structure": {"cell": {"a": 7.193, "b": 11.673, "c": 7.201, "beta": 106.57}, "sites": [["U", "2a", 0, 0, 0], ["Np", "2d", 0, 0.5, 0.5], ["Br", "4i", 0.25, 0, 0.7488], ["Br", "8j", 0.2516, 0.1675, 0.2505]], "relaxed_in": "r²SCAN+rVV10", "starting_structure": "a calculated one from the Alexandria database"}, "values": {"sites": {"Np": {"isomer_shift_mm_per_s": 29, "quadrupole_coupling_mm_per_s": null}}}, "ground_state": {"method": "r²SCAN+rVV10", "program": "dft", "energy_above_hull_meV_per_atom": 106, "magnetic_order": "antiferromagnetic", "kind_of_order_is_decided_in_this_method": false}, "notes_on_the_results": {"notes": ["At Np the calculation gives a quadrupole coupling eQVzz of −24.74 mm/s, from Vzz = −12.6 at 89° to its shortest bond (to Br) and η = 0.22, with Vzz in 10²¹ V/m².", "No quadrupole coupling is given as a value, since the f shell may be partly filled, and this calculation can't be relied on for which of its orbitals are filled.", "No hyperfine field is given, since at Np it usually comes mostly from the 5f electrons' orbital moment, which needs spin–orbit coupling.", "The remaining notes are on the crystal's structure and ground state.", "The magnetic order is undecided, since the lowest states are too close to rank with confidence.", "An earlier run with moments ended about 31 meV per atom below the ground state that is given, in a state of the electrons that the final runs didn't find again. So the crystal's energy is probably too high by about that, and the differences between its magnetic orders are in doubt."]}, "run_times": {"this_property": ["r²SCAN+rVV10 single point with electric field gradients (16 atoms, 80 k-points, spin-polarised, 800 eV cutoff): 20 min on 16 vCPUs (AMD EPYC)."]}}